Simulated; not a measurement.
{"formula": "Mg3Si4O10(OH)2", "space_group": "P-1", "property": "refractive index and optical absorption", "method": {"name": "r²SCAN+rVV10 by independent particles, moved to HSE06's gap, without excitons, local fields, phonons or spin–orbit coupling", "program": "dft", "known_error": "In our tests on 54 crystals with direct gaps over 1.2 eV, it missed the refractive index measured below the gap by 3% on average, while Abbe numbers were about a quarter too high, and absorption near the edge was often only half the measured."}, "notes": ["Local fields would lower the index and the absorption most for light polarised perpendicular to its layers. In our tests on four layered semiconductors, that index less the one within the layers was 0.2 to 0.6 too high, so a large birefringence may be half the real one, and a small one many times too small or of the wrong sign.", "The onsets share the error of HSE06's gap. In our tests on 19 crystals other than halides to which it gave over 6 eV, HSE06 missed the measured gap, mostly an edge of absorption, by 0.65 eV on average, and was usually too narrow.", "The remaining notes are on the crystal's structure and ground state.", "The gap in r²SCAN+rVV10 is typically 20 to 30% too narrow, by our tests."], "structure": {"cell": {"a": 5.274, "b": 5.273, "c": 9.343, "alpha": 84.03, "beta": 79.78, "gamma": 60.15}, "sites": [["Mg", "1a", 0, 0, 0], ["Mg", "2i", 0.3334, 0.3334, 0.9998], ["H", "2i", 0.0649, 0.3403, 0.7808], ["Si", "2i", 0.2464, 0.9888, 0.2952], ["Si", "2i", 0.4206, 0.6781, 0.7048], ["O", "2i", 0.0335, 0.3379, 0.8854], ["O", "2i", 0.1044, 0.8795, 0.6466], ["O", "2i", 0.2987, 0.9958, 0.1188], ["O", "2i", 0.3689, 0.6717, 0.8812], ["O", "2i", 0.3633, 0.1849, 0.3555], ["O", "2i", 0.4282, 0.6532, 0.3535]], "relaxed_in": "r²SCAN+rVV10", "starting_structure": "a measured one from the Crystallography Open Database"}, "values": {"refractive_index_at_long_wavelengths": 1.56, "electronic_permittivity": 2.44, "refractive_index_at_589_nm": 1.57, "birefringence_at_long_wavelengths": 0.001, "birefringence_at_589_nm": 0.0, "abbe_number": 88, "onset_of_direct_absorption_at_1_per_μm_eV": 7.34, "onset_above_band_gap_eV": 0.04, "onset_of_direct_absorption_at_10_per_μm_eV": 8.88, "direct_absorption_at_589_nm_per_μm": 0, "efficiency_of_an_ideal_solar_cell_0.5_μm_thick_by_direct_absorption_percent": 0.0}, "measured": ["Measured: refractive index 1.59 (talc, at 589 nm, mineral, anisotropic).", "Measured: refractive index 1.57 (talc, at 589 nm, mean index).", "Measured: refractive index 1.6 (talc, at 589 nm, single value for birefringent pigment powder).", "Measured: size of the birefringence 0.05 (talc, approximate value).", "Measured: size of the birefringence 0.05 (talc, at 589 nm, gamma minus alpha).", "Measured: size of the birefringence 0.05 (talc, at 589 nm, mean birefringence)."], "ground_state": {"method": "r²SCAN+rVV10", "program": "dft", "energy_above_hull_meV_per_atom": 0, "magnetic_order": "none"}, "notes_on_the_results": {"notes": ["Every transition is moved up by 1.23 eV, which makes the least direct gap 7.30 eV, as in HSE06. That is also its band gap.", "The transition across r²SCAN+rVV10's least direct gap, at Γ, is allowed: its Kane energy 2|p|²/m is 3.02 eV, as a mean over polarisations. That is summed over the 2 transitions within about 0.03 eV of the lowest.", "Some polarisation reaches 1 per μm at 7.31 eV, and at 8.06 eV all of them do, a spread of 0.74 eV. The first polarisation lies at 15° from b and the last perpendicular to the ab plane, 89° apart.", "Up to 14 eV, the mean ε₂, smoothed, has a peak of 3.4 at 12.4 eV."]}, "run_times": {"this_property": ["HSE06 single point with band energies (21 atoms, 30 k-points, bands at 6 k-points): 23 s on 16 vCPUs (AMD EPYC).", "r²SCAN+rVV10 single point with independent-particle optics, 2 runs (21 atoms, 96 k-points): 19 s (1 k-point for the optics, 39 empty bands) and 3.1 min (57 empty bands) on 16 vCPUs (AMD EPYC).", "Together these used 62 vCPU-minutes."]}}